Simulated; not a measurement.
{"formula": "Cu2HgSnTe2S2", "space_group": "C2", "property": "orbital make-up of the electronic states", "method": {"name": "r²SCAN+rVV10, with Löwdin's projections of the states", "program": "our DFT code", "known_error": "In our tests on 61 crystals, our DFT code and VASP agreed within 0.05 eV on a centre and 1 point on a share nine times in ten, but another choice of orbitals often changes a share by 10 to 60% of itself, and typically moves a centre by 0.1 eV, or by 0.3 for an early metal's d and 0.7 for a metal's p."}, "notes": ["Our DFT code projects the states on free atoms' orbitals, made orthogonal by Löwdin's method, and our own script averages over energy, so counts and shares are approximate.", "A shell's centre is the mean energy of the middle 80% of its filled states, over all its element's atoms, and its marks are the means around their 10% and 90% points. Its count includes its share of the bonds, so a formally empty shell has one too.", "Energies are from the Fermi level, and states are counted down to −12 eV, or −17 for Hg 5d, Sn 5s, Sn 5p, Te 5s, Te 5p and S 3p. A shell may have gaps between its marks, so its centre is a mean and needn't be a level. Weight in a distant band can pull a mark far out, and the centre too.", "Densities of states are of both spins, and are converged to about 5%, except beside narrow peaks and in dips. Those at the Fermi level are averaged over about 0.1 eV, so beside a steep edge they take in its tail.", "The rest of the states lies in shells that aren't named, such as most elements' outer s, or in no orbital, as between the atoms. Most metals' empty p shells aren't projected on, so their neighbours' counts and shares take in part of that weight.", "These states are calculated without spin–orbit coupling, which would split Hg 5d, Sn 5p and Te 5p.", "The remaining notes are on the crystal's structure and ground state.", "r²SCAN+rVV10 puts Cu's and Ag's filled d levels too high, so such a compound's gap is typically 0.6 to 1.1 eV too narrow, and can close."], "values": {"filled_shells": {"Cu 3d": {"electrons_per_atom": 9.8, "centre_eV": -2.23, "lower_mark_eV": -3.8, "upper_mark_eV": -1.1}, "Hg 5d": {"electrons_per_atom": 10.0, "centre_eV": -7.42, "lower_mark_eV": -7.8, "upper_mark_eV": -6.2}, "Sn 5s": {"electrons_per_atom": 1.4, "centre_eV": -8.51, "lower_mark_eV": -13.7, "upper_mark_eV": -3.9}, "Sn 5p": {"electrons_per_atom": 2.1, "centre_eV": null, "lower_mark_eV": null, "upper_mark_eV": -1.6}, "Te 5s": {"electrons_per_atom": 1.8, "centre_eV": -11.78, "lower_mark_eV": -12.3, "upper_mark_eV": -6.9}, "Te 5p": {"electrons_per_atom": 4.6, "centre_eV": -3.21, "lower_mark_eV": -6.2, "upper_mark_eV": -0.8}, "S 3p": {"electrons_per_atom": 4.8, "centre_eV": -4.16, "lower_mark_eV": -6.8, "upper_mark_eV": -1.2}}, "states_at_the_fermi_level_per_eV_per_atom": 0.003, "mean_states_per_eV_per_atom_in_ranges_from_the_fermi_level": {"−1.5 to 0 eV": 0.62, "−0.3 to 0 eV": 0.11, "0 to 0.3 eV": 0.003, "0 to 1.5 eV": 0.18}, "shares_at_the_fermi_level_percent": {"Cu 3d": 37, "Te 5p": 31, "S 3p": 27, "Hg 5d": 1, "Sn 5p": 1, "Te 5s": 1, "the rest": 3}, "states_at_the_fermi_level_per_eV_per_atom_of_its_element": {"Cu 3d": 0.005, "Hg 5d": 0.0, "Sn 5s": 0.0, "Sn 5p": 0.0, "Te 5s": 0.0, "Te 5p": 0.004, "S 3p": 0.004}}, "structure": {"cell": {"a": 12.928, "b": 5.87, "c": 5.886, "beta": 116}, "sites": [["Cu", "4c", 0.2498, 0, 0.3033], ["Hg", "2a", 0, 0.4863, 0], ["Sn", "2b", 0, 0.0386, 0.5], ["Te", "4c", 0.1473, 0.763, 0.8891], ["S", "4c", 0.1383, 0.251, 0.3928]], "relaxed_in": "r²SCAN+rVV10", "starting_structure": "a calculated one from the Open Quantum Materials Database"}, "ground_state": {"method": "r²SCAN+rVV10", "program": "our DFT code", "energy_above_hull_meV_per_atom": 53, "magnetic_order": "none"}, "notes_on_the_results": {"notes": ["Part of Sn 5p lies far down, among the s bands, which pull its lower mark down to −13.1 eV, and can pull its centre too, which comes out at −5.51 eV, so neither is given as a value.", "Within 1.5 eV of the Fermi level the density of states, per eV and atom and averaged over about 0.1 eV, is highest (1.09) at the lower end of that range. Unaveraged, it is under 0.002, as in a gap or a very light band, from about −0.03 to +0.23 eV."]}, "run_times": {"this_property": ["Our DFT code, r²SCAN+rVV10 single point with density of states (8 atoms, 7×7×7 k-mesh, 13×13×13 k-mesh for the density of states): 75 s on 16 vCPUs (AMD EPYC)."]}}